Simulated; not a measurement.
{"formula": "Na2LaCeF8", "space_group": "I-4m2", "property": "effective masses", "method": {"name": "r²SCAN+U without spin–orbit coupling or phonons, as the bare bands' conductivity masses, averaged over each edge's carriers at 300 K", "program": "The DFT code and BoltzTraP2 26.3.1"}, "notes": ["A carrier's mass is the harmonic mean over directions.", "The distance to the next band is the least at one k-point, among the states within 0.1 eV of the edge.", "A density-of-states mass is that of one band with both spins which would hold as many carriers.", "The moments are held in their order, which a real crystal may have lost at 300 K. Another order, even of nearly the same energy, can halve or double a heavy mass.", "Values are capped at 50 mₑ. A heavier mass is only rough, and the interpolation's noise can make it far too light.", "These masses can depend strongly on the U, and with the same U two codes differed by a quarter in one of our tests. Real carriers in such a crystal may hop as small polarons, which are left out.", "Coordinates of k are in the reciprocal axes of the conventional cell.", "The remaining notes are on the crystal's structure and ground state.", "In our tests on UO₂, CeO₂ and CeF₃, the gap in r²SCAN+U was about 1 to 3 eV too narrow (against the measured gaps in Chen and Kaltsoyannis, J. Phys. Chem. C 126, 11426, 2022; Lukens et al., Chemical Science, 2023; and Itoh et al., Journal of Luminescence, 2009).", "r²SCAN+U can choose the wrong magnetic order, or give one to a crystal that really has none."], "caution": "Some of these results are doubtful; see the notes after them.", "structure": {"cell": {"a": 5.617, "c": 11.304}, "sites": [["Na", "2a", 0, 0, 0], ["Na", "2c", 0, 0.5, 0.25], ["La", "2b", 0, 0, 0.5], ["Ce", "2d", 0, 0.5, 0.75], ["F", "16j", 0.2417, 0.2513, 0.6257]], "relaxed_in": "r²SCAN+U (U = 1 eV on Ce)", "starting_structure": "a calculated one from the Alexandria database"}, "values": {"electron_mass_mₑ": "over 50", "electron_masses_by_direction_mₑ": {"in the ab plane": "over 50", "along c": "over 50"}, "electron_density_of_states_mass_mₑ": 21, "effective_density_of_conduction_states_at_300_K_per_cm3": 2.4e+21, "conduction_bottom_at": "Γ", "distance_to_the_next_conduction_band_of_its_spin_eV": 0.02, "distance_to_the_conduction_bottom_of_the_other_spin_eV": 0.85, "hole_mass_mₑ": "over 50", "hole_masses_by_direction_mₑ": {"in the ab plane": "over 50", "along c": "over 50"}, "hole_density_of_states_mass_mₑ": 32, "effective_density_of_valence_states_at_300_K_per_cm3": 4.4e+21, "valence_top_at": "zone-boundary point k = (0.5, 0.5, 0.5)", "distance_to_the_next_valence_band_of_its_spin_eV": "over 3", "distance_to_the_valence_top_of_the_other_spin_eV": "over 3"}, "ground_state": {"method": "r²SCAN+U", "program": "dft", "energy_above_hull_meV_per_atom": 27, "magnetic_order": "ferromagnetic", "kind_of_order_is_decided_in_this_method": false}, "notes_on_the_results": {"notes": ["Electrons, whose edge lies at Γ: 240 mₑ in the ab plane and 96 along c, with a harmonic mean of 160. Their density-of-states mass, that of one band with both spins which would hold as many carriers as all their valleys do, is 20.7 mₑ. At the edge's own wavevector, the next band of its spin lies 0.08 eV higher. Among the states within 0.1 eV of the edge, that vertical distance falls to about 0.02 eV. The other spin's edge lies about 0.85 eV higher.", "Holes, whose edge lies at the zone-boundary point k = (0.5, 0.5, 0.5): 1100 mₑ in the ab plane and 2800 along c, with a harmonic mean of 1400. Their density-of-states mass, that of one band with both spins which would hold as many carriers as all their valleys do, is 31.5 mₑ. At the edge's own wavevector, the next band of its spin lies 4.75 eV lower. Among the states within 0.1 eV of the edge, that vertical distance falls to about 4.38 eV. The other spin's edge lies about 4.40 eV lower.", "HSE06 puts the valence top at zone-boundary point k = (0.5, 0.5, 0), so the holes' masses may differ from these.", "The gap of these bands, 1.97 eV, is well under HSE06's, 4.68, so their edges may be other states than the real ones, or have other shapes.", "The conduction band may be cerium's 4f, which r²SCAN misplaces.", "The remaining notes are on the crystal's structure and ground state.", "The magnetic order is undecided, since the lowest states are too close to rank with confidence."], "on_the_method": {"known_error": "We have no test on magnets or on bands as narrow as its electrons' and holes', whose masses depend strongly on the functional and the U, and whose real carriers often hop as small polarons."}}, "run_times": {"this_property": ["r²SCAN+U single point with band energies, 4 runs (12 atoms, 200 k-points, spin-polarised): from 20 s (bands at 38 k-points) to 80 s (bands at 320 k-points) on 16 vCPUs (Intel Xeon), summing to 3.2 min.", "BoltzTraP2, band interpolation and Boltzmann transport (12 atoms, 4 bands, 38 irreducible k-points): 5 s on 4 vCPUs (AMD EPYC).", "Together these used 51 vCPU-minutes."]}}